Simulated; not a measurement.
{"series": "decomposition of an adsorbed fragment, as the site changes (reaction: SbH* → Sb* + H*; crystal: Si₀.₅Ge₀.₅; face: (001)-2×1; cover of the other sites: none; strain: that of growth on Si)", "what_changes": "the site", "about": "These values are gathered from the members' own records, and the series may have further members that aren't given here. A pair of members is compared in the methods that have both. The methods disagree on it if two put it in opposite orders, each by more than any stated margin, and it's otherwise too close to tell if one is within that margin. Signs are counted likewise. A percentage is null where the mean size is within the margin. Agreement between methods doesn't show that they're right.", "quantities": [{"quantity": "the barrier from the lowest earlier minimum on the surface to the saddle, in eV", "methods_and_checks": ["Plane-wave PAW DFT on slabs in the DFT code, with no zero-point terms. A learned potential proposed the structures, r²SCAN+rVV10 converged them, and any other method is a single point on those. This sort of step missed our check against measurements. Against a barrier that we estimated from the measured lifetime of SiH₃ on Si(001) and an assumed prefactor, with zero-point terms added and the lowest of our mechanisms, r²SCAN+rVV10 was 0.34 eV too low (36% of its size). On the same structures the error was 0.34 eV (37%) in HSE06-D3(BJ), 0.53 eV (56%) in rev-vdW-DF2, 0.40 eV (43%) in RPBE. RPBE has no dispersion term, so can put a state that dispersion binds, as it does a large adsorbed molecule, far too high. The methods' agreement is therefore also counted without it."], "members": [{"member": "bridging neighbouring atoms of two dimers in one row (Si and Si)", "note": "Its own record lists a doubt.", "r²SCAN+rVV10": 0.6, "HSE06-D3(BJ)": 0.7, "rev-vdW-DF2": 0.58, "RPBE": 0.65}, {"member": "bridging the two atoms of one dimer (Si and Si)", "note": "Its own record lists a doubt.", "r²SCAN+rVV10": 0.33, "HSE06-D3(BJ)": 0.49, "rev-vdW-DF2": 0.31, "RPBE": 0.32}], "agreement": {"margin": 0.03, "all methods but RPBE": {"on_each_member's_sign": {"agree": 2, "disagree": 0}, "on_each_pair's_order": {"agree": 1, "disagree": 0}}, "all methods": {"on_each_member's_sign": {"agree": 2, "disagree": 0}, "on_each_pair's_order": {"agree": 1, "disagree": 0}}, "HSE06-D3(BJ) against r²SCAN+rVV10": {"on_each_member's_sign": {"agree": 2, "disagree": 0}, "on_each_pair's_order": {"agree": 1, "disagree": 0}, "mean_difference": 0.13, "mean_absolute_difference_as_percent_of_the_mean_size": 28.0, "mean_absolute_difference_in_changes_between_members_as_percent_of_their_mean_size": 22.2}, "rev-vdW-DF2 against r²SCAN+rVV10": {"on_each_member's_sign": {"agree": 2, "disagree": 0}, "on_each_pair's_order": {"agree": 1, "disagree": 0}, "mean_difference": -0.02, "mean_absolute_difference_as_percent_of_the_mean_size": 4.3, "mean_absolute_difference_in_changes_between_members_as_percent_of_their_mean_size": 0.0}, "RPBE against r²SCAN+rVV10": {"on_each_member's_sign": {"agree": 2, "disagree": 0}, "on_each_pair's_order": {"agree": 1, "disagree": 0}, "mean_difference": 0.02, "mean_absolute_difference_as_percent_of_the_mean_size": 6.5, "mean_absolute_difference_in_changes_between_members_as_percent_of_their_mean_size": 22.2}}}, {"quantity": "the largest rise on the whole way from the reactants to the products, any desorption included, in eV", "methods_and_checks": ["Plane-wave PAW DFT on slabs in the DFT code, with no zero-point terms. A learned potential proposed the structures, r²SCAN+rVV10 converged them, and any other method is a single point on those. This sort of step missed our check against measurements. Against a barrier that we estimated from the measured lifetime of SiH₃ on Si(001) and an assumed prefactor, with zero-point terms added and the lowest of our mechanisms, r²SCAN+rVV10 was 0.34 eV too low (36% of its size). On the same structures the error was 0.34 eV (37%) in HSE06-D3(BJ), 0.53 eV (56%) in rev-vdW-DF2, 0.40 eV (43%) in RPBE. RPBE has no dispersion term, so can put a state that dispersion binds, as it does a large adsorbed molecule, far too high. The methods' agreement is therefore also counted without it."], "members": [{"member": "bridging neighbouring atoms of two dimers in one row (Si and Si)", "note": "Its own record lists a doubt.", "r²SCAN+rVV10": 0.6, "HSE06-D3(BJ)": 0.7, "rev-vdW-DF2": 0.58, "RPBE": 0.65}, {"member": "bridging the two atoms of one dimer (Si and Si)", "note": "Its own record lists a doubt.", "r²SCAN+rVV10": 0.33, "HSE06-D3(BJ)": 0.49, "rev-vdW-DF2": 0.31, "RPBE": 0.32}], "agreement": {"margin": 0.03, "all methods but RPBE": {"on_each_member's_sign": {"agree": 2, "disagree": 0}, "on_each_pair's_order": {"agree": 1, "disagree": 0}}, "all methods": {"on_each_member's_sign": {"agree": 2, "disagree": 0}, "on_each_pair's_order": {"agree": 1, "disagree": 0}}, "HSE06-D3(BJ) against r²SCAN+rVV10": {"on_each_member's_sign": {"agree": 2, "disagree": 0}, "on_each_pair's_order": {"agree": 1, "disagree": 0}, "mean_difference": 0.13, "mean_absolute_difference_as_percent_of_the_mean_size": 28.0, "mean_absolute_difference_in_changes_between_members_as_percent_of_their_mean_size": 22.2}, "rev-vdW-DF2 against r²SCAN+rVV10": {"on_each_member's_sign": {"agree": 2, "disagree": 0}, "on_each_pair's_order": {"agree": 1, "disagree": 0}, "mean_difference": -0.02, "mean_absolute_difference_as_percent_of_the_mean_size": 4.3, "mean_absolute_difference_in_changes_between_members_as_percent_of_their_mean_size": 0.0}, "RPBE against r²SCAN+rVV10": {"on_each_member's_sign": {"agree": 2, "disagree": 0}, "on_each_pair's_order": {"agree": 1, "disagree": 0}, "mean_difference": 0.02, "mean_absolute_difference_as_percent_of_the_mean_size": 6.5, "mean_absolute_difference_in_changes_between_members_as_percent_of_their_mean_size": 22.2}}}, {"quantity": "the reaction energy, in eV", "methods_and_checks": ["Plane-wave PAW DFT on slabs in the DFT code, with no zero-point terms. A learned potential proposed the structures, r²SCAN+rVV10 converged them, and any other method is a single point on those. This sort of step missed our check against measurements. Against a barrier that we estimated from the measured lifetime of SiH₃ on Si(001) and an assumed prefactor, with zero-point terms added and the lowest of our mechanisms, r²SCAN+rVV10 was 0.34 eV too low (36% of its size). On the same structures the error was 0.34 eV (37%) in HSE06-D3(BJ), 0.53 eV (56%) in rev-vdW-DF2, 0.40 eV (43%) in RPBE. RPBE has no dispersion term, so can put a state that dispersion binds, as it does a large adsorbed molecule, far too high. The methods' agreement is therefore also counted without it."], "members": [{"member": "bridging neighbouring atoms of two dimers in one row (Si and Si)", "note": "Its own record lists a doubt.", "r²SCAN+rVV10": -0.34, "HSE06-D3(BJ)": -0.22, "rev-vdW-DF2": -0.29, "RPBE": -0.15}, {"member": "bridging the two atoms of one dimer (Si and Si)", "note": "Its own record lists a doubt.", "r²SCAN+rVV10": -0.52, "HSE06-D3(BJ)": -0.4, "rev-vdW-DF2": -0.28, "RPBE": -0.33}], "agreement": {"margin": 0.03, "all methods but RPBE": {"on_each_member's_sign": {"agree": 2, "disagree": 0}, "on_each_pair's_order": {"agree": 0, "disagree": 0, "too_close_to_tell": 1}}, "all methods": {"on_each_member's_sign": {"agree": 2, "disagree": 0}, "on_each_pair's_order": {"agree": 0, "disagree": 0, "too_close_to_tell": 1}}, "HSE06-D3(BJ) against r²SCAN+rVV10": {"on_each_member's_sign": {"agree": 2, "disagree": 0}, "on_each_pair's_order": {"agree": 1, "disagree": 0}, "mean_difference": 0.12, "mean_absolute_difference_as_percent_of_the_mean_size": 27.9, "mean_absolute_difference_in_changes_between_members_as_percent_of_their_mean_size": 0.0}, "rev-vdW-DF2 against r²SCAN+rVV10": {"on_each_member's_sign": {"agree": 2, "disagree": 0}, "on_each_pair's_order": {"agree": 0, "disagree": 0, "too_close_to_tell": 1}, "mean_difference": 0.145, "mean_absolute_difference_as_percent_of_the_mean_size": 33.7, "mean_absolute_difference_in_changes_between_members_as_percent_of_their_mean_size": 105.6}, "RPBE against r²SCAN+rVV10": {"on_each_member's_sign": {"agree": 2, "disagree": 0}, "on_each_pair's_order": {"agree": 1, "disagree": 0}, "mean_difference": 0.19, "mean_absolute_difference_as_percent_of_the_mean_size": 44.2, "mean_absolute_difference_in_changes_between_members_as_percent_of_their_mean_size": 0.0}}}]}